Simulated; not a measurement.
{"formula": "ZnGa2O4", "space_group": "Fd-3m", "property": "a first look at the mean thermal expansion and, from orthorhombic up, each axis's", "method": {"name": "quasi-harmonic phonons in a learned potential, starting from the crystal as relaxed in r²SCAN", "program": "the learned potential PET-OMat", "settings": {"potential": "PET-OMat"}, "run_in": "PET-OMat", "by_quantity": ["bulk modulus: PET-OMat, Reuss's bound at 300 K, on a structure that the potential relaxed and DFT didn't", "Grüneisen parameter, linear thermal expansion: PET-OMat, quasi-harmonic to first order, on a structure that the potential relaxed and DFT didn't, at 300 K", "heat capacity: PET-OMat, quasi-harmonic to first order, at constant pressure, on a structure that the potential relaxed and DFT didn't, at 300 K", "mean linear thermal expansion: PET-OMat, quasi-harmonic to first order, on a structure that the potential relaxed and DFT didn't"], "in_general": "The potential, not DFT, relaxes the crystal, whose phonons are calculated with it pulled and pushed. Grüneisen's relation gives the expansion, at the volume of 0 K. A potential's phonons can change erratically with strain. Which axis expands most is often wrong. The potential gives the forces and stresses. Our own scripts relax the crystal and take its compliance and force constants by finite differences, phonopy interpolates those, and the scripts sum over the modes.", "caveats": ["This first-order formula was chosen here over the full quasi-harmonic one because it matched measured expansions better, and this crystal may have been among those compared."]}, "notes": ["Thermal expansion, quasi-harmonic to first order, in the learned potential PET-OMat, which learned PBE. The potential itself relaxed the crystal, to 10.83 Å³ per atom, and every value here is for that structure, which DFT didn't relax. The phonons are on a dense mesh, with the crystal pulled and pushed a little. It leaves out electrons, spins, defects, melting and other changes of phase, and any anharmonicity beyond the modes' shift with strain."], "values": {"mean_linear_thermal_expansion_at_300_K_by_a_learned_potential_in_10⁻⁶/K": 7.8, "mean_linear_thermal_expansion_from_300_to_1000_K_by_a_learned_potential_in_10⁻⁶/K": 9.4, "mean_Grüneisen_parameter_at_300_K_by_a_learned_potential": 1.27, "thermal_pressure_coefficient_at_300_K_by_a_learned_potential_in_MPa/K": 3.76, "Reuss_bulk_modulus_at_300_K_by_a_learned_potential_in_GPa": "158.8 (and 165.7 at 0 K without vibrations)", "heat_capacity_at_constant_pressure_at_300_K_by_a_learned_potential_in_J/(K·mol_of_atoms)": 19.7, "thermal_expansion_along_a_at_300_K_by_a_learned_potential_in_10⁻⁶/K": 7.8, "thermal_expansion_along_b_at_300_K_by_a_learned_potential_in_10⁻⁶/K": 7.8, "thermal_expansion_along_c_at_300_K_by_a_learned_potential_in_10⁻⁶/K": 7.8}, "structure": {"origin_choice": 2, "cell": {"a": 8.328}, "sites": [["Zn", "8a", 0.125, 0.125, 0.125], ["Ga", "16d", 0.5, 0.5, 0.5], ["O", "32e", 0.2616, 0.2616, 0.2616]], "relaxed_in": "r²SCAN", "starting_structure": "a calculated one from the Materials Project"}, "notes_on_the_results": {"notes": ["At 300 K the mean linear coefficient is 7.8 × 10⁻⁶/K. The mean coefficient is 2.4 at 100 K, 5.9 at 200 K, 8.7 at 400 K, 9.2 at 500 K, 9.7 at 700 K, 10.0 at 1000 K and 10.1 at 1300 K, and averages 9.4 from 300 to 1000 K. The modes and the stiffness are kept as at 0 K, so a real crystal's coefficient usually rises further when hot.", "At 300 K the coefficient is the mean Grüneisen parameter, 1.27, times the heat capacity, 2.97 J/(K cm³), over three times the bulk modulus, 160.9 GPa by Reuss's bound, all at the volume that zero-point motion gives at 0 K. The first two multiply to the thermal pressure coefficient, by which the pressure rises at fixed volume: 3.76 MPa/K.", "The lowest third of the modes, at 157 cm⁻¹ on average and with 54% of their kinetic energy on Ga, have a Grüneisen parameter of 0.97, and add 2.4 × 10⁻⁶/K to the mean coefficient. For the middle third (69% on O, and so perhaps on both sides of a gap in the spectrum) those are 1.47 and 3.1, and for the highest (532 cm⁻¹, 95% on O) 1.47 and 2.3.", "Zero-point motion changes the static crystal's volume by +0.81%, and warming to 300 K by a further +0.36%. That takes the bulk modulus from the static crystal's 165.7 GPa to 158.8. The heat capacity at 300 K is 19.5 J/(K·mol of atoms) at constant volume, and 19.7 at constant pressure."]}, "run_times": {"this_calculation": ["The learned potential PET-OMat, relaxation (14 atoms): 9 s on 4 vCPUs (AMD EPYC).", "The learned potential PET-OMat, relaxation, and quasi-harmonic phonons in supercells (14-atom unit cell): 66 s on 4 vCPUs (AMD EPYC).", "Together these used 5.0 vCPU-minutes."]}}